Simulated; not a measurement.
{"formula": "Ba(BF4)F", "space_group": "Pmn2_1", "property": "elastic stiffness", "method": {"name": "r²SCAN, from the stresses under small strains with the atoms relaxed, at 0 K", "program": "our DFT code", "known_error": "In our tests of r²SCAN on semiconductors and insulators without moments, the bulk modulus was typically 6% from the measured one (167 crystals), and the shear modulus 4%, mostly too high (57)."}, "notes": ["The remaining notes are on the crystal's structure and ground state.", "The gap of a halide in r²SCAN is typically 25 to 35% too narrow, by our tests."], "caution": "Some of these results are doubtful; see the notes after them.", "structure": {"cell": {"a": 4.984, "b": 8.501, "c": 4.483}, "sites": [["Ba", "2a", 0, 0.1609, 0], ["B", "2a", 0, 0.6393, 0.095], ["F", "2a", 0, 0.4857, -0.0013], ["F", "2a", 0, 0.6511, 0.4054], ["F", "2a", 0, 0.9826, 0.4974], ["F", "4b", 0.2286, 0.7204, 0.9887]], "relaxed_in": "r²SCAN", "starting_structure": "a calculated one, made by putting other elements into a structure from the Materials Project or the Crystallography Open Database and relaxing it with the learned potential PET-OMat"}, "values": {"bulk_modulus_GPa": null, "shear_modulus_GPa": null, "young_modulus_GPa": null, "poisson_ratio": null, "elastically_stable": null, "elastic_constants_GPa": null, "density_g_per_cm3": 4.25}, "ground_state": {"method": "r²SCAN", "program": "our DFT code", "energy_above_hull_meV_per_atom": 0, "magnetic_order": "none"}, "notes_on_the_results": {"notes": ["A strain of about 1% moves atoms by up to 0.19 Å, too far for the stresses to be taken as linear in it, so there are no reliable elastic constants. The crystal is very soft along that motion, or unstable. Atoms of the site F4, counting that element's sites in the structure's order, move furthest, one of them roughly along [1−10], under the strain ε₃ = +1%, ε₆ = −1.5% (x along a and y in the plane of a and b).", "A linear fit to the stresses all the same gives, in GPa, C₁₁ = 91.7, C₁₂ = 39.1, C₁₃ = 34.8, C₂₂ = 66.7, C₂₃ = 27.6, C₃₃ = 82.7, C₄₄ = 16.2, C₅₅ = 26.7, C₆₆ = 20.2 (atoms relaxed under strains of about 1%, x along a and y in the plane of a and b). Hill's mean of those gives a bulk modulus of 48.6 GPa and a shear modulus of 21.5 GPa. These numbers may be far off, and don't count as results.", "The remaining notes are on the crystal's structure and ground state.", "An estimate puts this formula's other structure higher. It rests on a stored DFT result in VASP's r²SCAN, shifted by a fit to the scale of our DFT code's r²SCAN. Only the shift depends on a structure that a learned potential relaxed."]}, "run_times": {"this_property": ["Our DFT code, r²SCAN relaxation in a fixed cell for the elastic constants, 5 runs (14 atoms, 100 k-points): from 35 s (5 steps) to 75 s (8 steps) on 4 vCPUs, summing to 4.6 min.", "Our DFT code, r²SCAN relaxation in a fixed cell for the elastic constants (14 atoms, 100 k-points, 5 steps): 10 s on 16 vCPUs (AMD EPYC 9R45).", "Together these used 21 vCPU-minutes."]}}